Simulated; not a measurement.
{"formula": "Ti3SbS8", "space_group": "R-3m", "property": "relaxed structure and formation energy", "method": {"name": "r²SCAN+rVV10", "program": "dft", "known_error": "On layered crystals in our tests, it missed measured formation enthalpies by 0.08 eV per atom and volumes by 1.9% on average. Its competing phases and elements may have used any of our builds. Put on one zero, their energies agreed within 0.13 meV per atom in nine of ten, but about one magnetic run in fifty ended in another state."}, "notes": ["A learned potential took the relaxation's first steps, and DFT finished it. No distortion of lower symmetry was looked for, except any that an order of spins or orbitals brings, so the crystal may be unstable against one.", "The values with spin–orbit coupling rest on a further run, with no atom moved. All the others leave it out.", "The hull is built from a list of measured and predicted phases of these elements, in the same method. Most of those were relaxed by a learned potential and then loosely by DFT, which in a few left the potential's cell as it was.", "In our tests the cohesive energies of 22 transition metals missed by 0.4 eV per atom on average, and a compound carries its elements' errors in proportion.", "The states at the Fermi level are averaged over about 0.1 eV.", "A label such as S1 counts that element's sites, in the structure's order.", "Our list of phases has no other structure of this formula, so none was compared."], "structure": {"cell": {"a": 7.038, "c": 17.66}, "sites": [["Ti", "9d", 0.5, 0, 0.5], ["Sb", "3b", 0, 0, 0.5], ["S", "6c", 0, 0, 0.2446], ["S", "18h", 0.1599, 0.8401, 0.087]], "relaxed_in": "r²SCAN+rVV10", "before_relaxation": {"source": "a calculated one from the Alexandria database", "space_group": "C2/m", "cell": {"a": 12.248, "b": 7.079, "c": 7.858, "beta": 122.06}, "sites": [["Ti", "2a", 0, 0, 0], ["Ti", "4e", 0.25, 0.25, 0], ["Sb", "2b", 0, 0.5, 0], ["S", "4i", 0.2372, 0, 0.2072], ["S", "4i", 0.2531, 0, 0.7872], ["S", "8j", 0.0146, 0.2386, 0.7871]]}}, "values": {"formation_energy_eV_per_atom": -1.155, "energy_above_hull_meV_per_atom": 51, "cohesive_energy_eV_per_atom": 4.67, "band_gap_eV": 0.0, "states_at_fermi_level_per_eV_per_atom": 0.26, "unenhanced_sommerfeld_coefficient_mJ_per_K2_per_mol_of_atoms": 0.61, "density_g_per_cm3": 3.43, "volume_Å3_per_atom": 21.04, "magnetic_order": "none", "formation_energy_with_spin_orbit_eV_per_atom": -1.153, "band_gap_with_spin_orbit_eV": 0.0, "states_at_fermi_level_with_spin_orbit_per_eV_per_atom": 0.26, "dimensions_of_bonding": 2, "is_polar": false, "nearest_neighbours_Å": {"Ti–S": 2.44, "Sb–S": 2.54}, "neighbours": {"Ti": "6 S (4 at 2.44 and 2 at 2.45 Å) [TiS₆ octahedron]", "Sb": "6 S at 2.54 Å [SbS₆ octahedron]", "S1": "3 Ti at 2.45 Å", "S2": "2 Ti at 2.44 Å and 1 Sb at 2.54 Å"}, "shortest_distances_of_other_pairs_Å": {"Ti–Ti": 3.52, "Ti–Sb": 3.52}, "lowest_mixture_of_other_formulas": [{"formula": "TiS2", "space_group": "P-3m1", "share_of_atoms": 0.625, "formation_energy_eV_per_atom": -1.515, "structure_is_from": "the Materials Project"}, {"formula": "Sb2S3", "space_group": "Pnma", "share_of_atoms": 0.208, "formation_energy_eV_per_atom": -0.319, "structure_is_from": "the Materials Project"}, {"formula": "TiS3", "space_group": "P2_1/m", "share_of_atoms": 0.167, "formation_energy_eV_per_atom": -1.161, "structure_is_from": "the Materials Project"}], "energy_above_that_mixture_meV_per_atom": 51}, "notes_on_the_results": {"notes": ["The crystal's relaxation began in space group C2/m with 12 atoms in the primitive cell, and ended within 0.03 Å of the higher symmetry of space group R-3m.", "Through its 6 S, Ti shares edges with 4 Ti and 2 Sb. Through its 6 S, Sb shares edges with 6 Ti.", "The strongest bonds, judged by their lengths, form layers, and the shortest contact between those is S–S at 3.64 Å.", "The formation energy is relative to ω-Ti (lower in r²SCAN+rVV10 than its usual form), rhombohedral Sb and orthorhombic S₈.", "No lower state came from starting with parallel spins."]}, "run_times": {"relaxation_and_ground_state": ["The learned potential PET-MAD, first guess at the structure, which DFT may not use (12 atoms): 12 s on 4 vCPUs (AMD EPYC).", "r²SCAN+rVV10 single point, 2 runs (12 atoms): 12 s (5×5×5 k-mesh, light settings) and 23 s (36 k-points, spin-polarised) on 4 vCPUs (AMD EPYC).", "r²SCAN+rVV10 single point, 2 runs (12 atoms, 5×5×5 k-mesh, spin-polarised, light settings): 5 to 8 s each on 16 vCPUs (AMD EPYC).", "r²SCAN+rVV10 relaxation, 2 runs (12 atoms): 16 s (7×7×7 k-mesh, 3 steps) and 22 s (144 k-points, 7 steps) on 16 vCPUs (AMD EPYC).", "r²SCAN+rVV10 single point with band energies (12 atoms, 192 k-points, bands at 264 k-points): 21 s on 16 vCPUs (AMD EPYC).", "r²SCAN+rVV10 single point with density of states (12 atoms, 4×4×4 k-mesh, 8×8×8 k-mesh for the density of states): 9 s on 16 vCPUs (AMD EPYC).", "r²SCAN+rVV10+SOC single point with density of states (12 atoms, 4×4×4 k-mesh, 8×8×8 k-mesh for the density of states): 23 s on 16 vCPUs (AMD EPYC).", "Together these used 31 vCPU-minutes."]}}